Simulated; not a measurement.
{"formula": "LaPtCu", "space_group": "P-6m2", "property": "relaxed structure and formation energy", "method": {"name": "r²SCAN", "program": "our DFT code", "known_error": "On alloys and other crystals with few anions or none in our tests, it missed measured formation enthalpies by 0.05 eV per atom and volumes by 1.5% on average. Its competing phases and elements may have used any of our builds. Put on one zero, their energies agreed within 0.13 meV per atom in nine of ten, but about one magnetic run in fifty ended in another state."}, "notes": ["A learned potential took the relaxation's first steps, and DFT finished it. No distortion of lower symmetry was looked for, except any that an order of spins or orbitals brings, so the crystal may be unstable against one.", "The values with spin–orbit coupling rest on a further run, with no atom moved. All the others leave it out. In our tests on six compounds, our DFT code and VASP differed by 0.01 eV per atom on average in the coupling's effect on the formation energy.", "The hull is built from a list of measured and predicted phases of these elements, in the same method. Most of those were relaxed by a learned potential and then loosely by DFT, which in a few left the potential's cell as it was.", "In our tests the cohesive energies of 22 transition metals missed by 0.4 eV per atom on average, and a compound carries its elements' errors in proportion.", "The states at the Fermi level are averaged over about 0.1 eV.", "The formation energy is relative to double hcp La, fcc Pt and fcc Cu."], "structure": {"cell": {"a": 4.363, "c": 3.932}, "sites": [["La", "1a", 0, 0, 0], ["Pt", "1d", "1/3", "2/3", 0.5], ["Cu", "1f", "2/3", "1/3", 0.5]], "relaxed_in": "r²SCAN", "before_relaxation": {"source": "a calculated one from the Alexandria database", "space_group": "P-6m2", "cell": {"a": 4.43, "c": 3.845}, "sites": [["La", "1a", 0, 0, 0], ["Pt", "1d", "1/3", "2/3", 0.5], ["Cu", "1f", "2/3", "1/3", 0.5]]}}, "values": {"formation_energy_eV_per_atom": -0.8, "energy_above_hull_meV_per_atom": 49, "cohesive_energy_eV_per_atom": 5.3, "band_gap_eV": 0.0, "states_at_fermi_level_per_eV_per_atom": 0.57, "unenhanced_sommerfeld_coefficient_mJ_per_K2_per_mol_of_atoms": 1.34, "density_g_per_cm3": 10.18, "volume_Å3_per_atom": 21.61, "magnetic_order": "none", "formation_energy_with_spin_orbit_eV_per_atom": -0.776, "band_gap_with_spin_orbit_eV": 0.0, "states_at_fermi_level_with_spin_orbit_per_eV_per_atom": 0.6, "dimensions_of_bonding": 3, "is_polar": false, "nearest_neighbours_Å": {"Pt–Cu": 2.52, "La–Cu": 3.2}, "neighbours": {"La": "6 Cu at 3.20 Å, 6 Pt at 3.20 Å and 2 La at 3.93 Å", "Pt": "3 Cu at 2.52 Å and 6 La at 3.20 Å", "Cu": "3 Pt at 2.52 Å and 6 La at 3.20 Å"}, "shortest_distances_of_other_pairs_Å": {"Pt–Pt": 3.93, "Cu–Cu": 3.93}, "lowest_mixture_of_other_formulas": [{"formula": "LaPt", "space_group": "Cmcm", "share_of_atoms": 0.667, "formation_energy_eV_per_atom": -1.273, "structure_is_from": "the Materials Project"}, {"formula": "Cu", "share_of_atoms": 0.333}], "energy_above_that_mixture_meV_per_atom": 49}, "notes_on_the_results": {"notes": ["Another structure of this formula, one from Alexandria in space group P6_3/mmc, lies 12 meV per atom below the crystal. That structure has a formation energy of −0.812 eV per atom and 21.5 Å³ per atom, and is listed with 6 atoms in its primitive cell. On its own mesh of k-points, that structure's gap is zero in r²SCAN.", "No lower state came from starting with parallel or opposed spins."]}, "run_times": {"relaxation_and_ground_state": ["The learned potential PET-MAD, first guess at the structure, which DFT may not use (3 atoms): 8 s on 4 vCPUs (Intel Xeon).", "Our DFT code, r²SCAN single point, 10 runs: from 6 s (3 atoms, 576 k-points, light settings) to 30 s (6 atoms, 384 k-points, spin-polarised, light settings) on 4 vCPUs (AMD EPYC), summing to 2.0 min.", "Our DFT code, r²SCAN relaxation (3 atoms, 810 k-points, 5 steps): 14 s on 4 vCPUs (AMD EPYC).", "Our DFT code, r²SCAN relaxation (3 atoms, 3,825 k-points, 5 steps): 9 s on 16 vCPUs (AMD EPYC).", "Our DFT code, r²SCAN single point with band energies (3 atoms, 810 k-points, bands at 263 k-points): 12 s on 4 vCPUs (AMD EPYC).", "Our DFT code, r²SCAN single point with density of states (3 atoms, 2,535 k-points): 20 s on 4 vCPUs (AMD EPYC).", "Our DFT code, r²SCAN+SOC single point with density of states (3 atoms, 2,535 k-points): 17 s on 16 vCPUs (AMD EPYC).", "Together these used 19 vCPU-minutes."]}}